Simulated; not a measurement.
{"formula": "LiBiO2", "space_group": "P4/nmm", "property": "infrared spectrum", "method": {"name": "r²SCAN+rVV10, from the harmonic vibrations at Γ and the Born charges, with the response to a field in r²SCAN", "program": "dft", "known_error": "In our tests of r²SCAN on 200 measured infrared and Raman lines of 41 crystals, half of the frequencies were within 1.6% and nine in ten within 7%, soft ones worst, but no intensity was compared with a measurement."}, "notes": ["By symmetry, the optical modes are 3A1g + B1g + 4Eg, seen in Raman spectra alone; and 3A2u + 3Eu, seen in infrared spectra alone.", "Only a few kinds of bond are examined in naming a mode's motion, so it may also stretch others.", "The lines are at their harmonic, transverse frequencies, and a negative one is imaginary. Stability away from Γ wasn't calculated. Intensities are areas, averaged over directions and for a mole of the formula as it's written. A relative one has the largest as 100, and is null where symmetry forbids the line. Brackets give the direction of the field that is absorbed. Only the main shares of the kinetic energy are given.", "The values leave out spin–orbit coupling.", "The remaining notes are on the crystal's structure and ground state.", "A real form can lie above another if it is made at high pressure or temperature. DFT can also misrank two forms, as r²SCAN puts rutile above anatase, and hcp Co above bcc.", "The gap in r²SCAN+rVV10 is typically 20 to 30% too narrow, by our tests.", "With spin–orbit coupling a gap in r²SCAN+rVV10 is usually too narrow, so it needn't be nearer the real one than the gap without."], "caution": "Some of these results are doubtful; see the notes after them.", "values": {"infrared_active_lines": 6, "strongest_line_cm-1": null, "as_calculated_for_the_unstable_structure": {"strongest_line_cm-1": null, "its_intensity_km_per_mol": null, "total_intensity_km_per_mol": 4548, "highest_polar_longitudinal_frequency_cm-1": 770, "lines": [{"frequency_cm-1": -181, "symmetry": "Eg", "relative_intensity": null, "raman_active": true, "kinetic_energy": "O 92%", "motion": "stretches Bi–O"}, {"frequency_cm-1": -172, "symmetry": "Eu (⊥ c)", "relative_intensity": 100, "raman_active": false, "kinetic_energy": "O 91%", "motion": "stretches Bi–O"}, {"frequency_cm-1": 39, "symmetry": "Eg", "relative_intensity": null, "raman_active": true, "kinetic_energy": "Bi 92%"}, {"frequency_cm-1": 85, "symmetry": "A1g", "relative_intensity": null, "raman_active": true, "kinetic_energy": "Bi 81%, O 19%"}, {"frequency_cm-1": 146, "symmetry": "Eu (⊥ c)", "relative_intensity": 0, "raman_active": false, "kinetic_energy": "O 61%, Li 33%"}, {"frequency_cm-1": 204, "symmetry": "A2u (∥ c)", "relative_intensity": 3, "raman_active": false, "kinetic_energy": "O 91%"}, {"frequency_cm-1": 221, "symmetry": "A1g", "relative_intensity": null, "raman_active": true, "kinetic_energy": "O 86%"}, {"frequency_cm-1": 330, "symmetry": "B1g", "relative_intensity": null, "raman_active": true, "kinetic_energy": "Li 100%", "motion": "stretches Li–O"}, {"frequency_cm-1": 333, "symmetry": "Eg", "relative_intensity": null, "raman_active": true, "kinetic_energy": "O 93%"}, {"frequency_cm-1": 470, "symmetry": "A2u (∥ c)", "relative_intensity": 0, "raman_active": false, "kinetic_energy": "Li 67%, O 23%"}, {"frequency_cm-1": 492, "symmetry": "Eu (⊥ c)", "relative_intensity": 13, "raman_active": false, "kinetic_energy": "Li 64%, O 36%", "motion": "stretches Li–O"}, {"frequency_cm-1": 588, "symmetry": "Eg", "relative_intensity": null, "raman_active": true, "kinetic_energy": "Li 93%", "motion": "stretches Li–O"}, {"frequency_cm-1": 655, "symmetry": "A2u (∥ c)", "relative_intensity": 22, "raman_active": false, "kinetic_energy": "O 73%, Li 25%", "motion": "stretches Bi–O and Li–O"}, {"frequency_cm-1": 697, "symmetry": "A1g", "relative_intensity": null, "raman_active": true, "kinetic_energy": "O 95%", "motion": "stretches Bi–O"}]}}, "structure": {"origin_choice": 2, "cell": {"a": 3.431, "c": 9.322}, "sites": [["Li", "2a", 0.75, 0.25, 0], ["Bi", "2c", 0.25, 0.25, 0.3125], ["O", "2c", 0.25, 0.25, 0.0955], ["O", "2c", 0.25, 0.25, 0.6861]], "relaxed_in": "r²SCAN+rVV10", "starting_structure": "a calculated one from the Materials Project"}, "ground_state": {"method": "r²SCAN+rVV10", "program": "dft", "energy_above_hull_meV_per_atom": 61, "magnetic_order": "none"}, "notes_on_the_results": {"notes": ["The mode at 172i cm⁻¹ would give the strongest line if its frequency were real. No line or strength counts as a value, since the structure is unstable.", "The Born charges, as means over directions and each element's atoms, are 1.07 for Li, 4.42 for Bi and −2.75 for O. A line's dipole needn't follow from the mean Born charges, since their principal values run from 2.58 to 5.34 for Bi and from −4.93 to −1.00 for O.", "An imaginary frequency means that in r²SCAN+rVV10 the crystal would distort along that vibration. Moving the atoms along the vibration at 181i cm⁻¹ would lower the space group to C2/m or P2_1/m, or further, depending on how its components are combined.", "The remaining notes are on the crystal's structure and ground state.", "The crystal lies 61 meV per atom above another structure of this formula, one from the Materials Project in space group C2/c."]}, "run_times": {"this_property": ["r²SCAN+rVV10 finite-difference Γ-point phonons with their ground state (8 atoms, 196 k-points): 26 s on 16 vCPUs (Intel Xeon).", "r²SCAN DFPT permittivity and Born charges with their ground state (8 atoms, 196 k-points, 980-point k-mesh for the density and further k-points of its own for the field's response): 33 s on 16 vCPUs (Intel Xeon).", "Together these used 16 vCPU-minutes."]}}